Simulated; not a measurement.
{"formula": "CuInSiS4", "space_group": "I-4", "property": "second-order optical susceptibility", "method": {"name": "r²SCAN perturbation theory to third order, for the electrons at low frequency with the ions held", "program": "The DFT code, with our own scripts for the figures over directions", "known_error": "In our tests on 17 crystals with gaps over 1.5 eV in r²SCAN, a main entry was typically 15% from the one measured with infrared light and at worst 3 times it, in NaNO₂, and small entries were far rougher."}, "notes": ["The response has local fields but no excitons, and keeps r²SCAN's own gap, which is about 1.8 eV on its k-mesh, though a mesh can miss the band edges.", "d is half of χ⁽²⁾, in Voigt's notation with x, y and z along a, b and c. Symmetry, and Kleinman's at low frequency, gives the entries that aren't listed, and all change sign in the inverted crystal.", "A powder's d is Kurtz and Perry's root mean square over orientations, which ignores phase matching. The largest d is a size, without its sign.", "Copper's filled 3d levels lie too high in r²SCAN, which often makes the gap far too narrow, so the electrons' response may be several times too large.", "The remaining notes are on the crystal's structure and ground state.", "r²SCAN puts Cu's and Ag's filled d levels too high, so such a compound's gap is typically 0.6 to 1.1 eV too narrow, and can close."], "structure": {"cell": {"a": 5.597, "c": 9.74}, "sites": [["Cu", "2a", 0, 0, 0], ["In", "2b", 0, 0, 0.5], ["Si", "2c", 0, 0.5, 0.25], ["S", "8g", 0.2167, 0.2547, 0.1375]], "relaxed_in": "r²SCAN", "starting_structure": "a calculated one, made by putting other elements into a structure from the Materials Project or the Crystallography Open Database and relaxing it with the learned potential PET-OMat"}, "values": {"powder_d_pm_per_V": 37.6, "largest_d_with_pump_and_harmonic_polarised_alike_pm_per_V": 51.3, "light_polarised_for_that_d": "at θ = 55° from z and φ = 7° from x", "d_pm_per_V": {"d31": 43.1, "d14": 10.9}, "refractive_indices_for_light_polarised": {"across c": 2.502, "along c": 2.476}, "miller_ratio_pm_per_V": 0.265}, "ground_state": {"method": "r²SCAN", "program": "dft", "energy_above_hull_meV_per_atom": 0, "magnetic_order": "none"}, "notes_on_the_results": {"notes": ["Miller's ratio is the powder's d over the cube of the mean linear susceptibility. The run bounds its own numerical error at 0.03 pm/V in an entry of d."]}, "run_times": {"this_property": ["r²SCAN DFPT Raman tensors and χ⁽²⁾ with their ground state (7 atoms, 4×4×4 k-mesh, 6×6×6 k-mesh for the density and further k-points of its own for the field's response): 73 s on 16 vCPUs (AMD EPYC)."]}}